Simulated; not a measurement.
{"formula": "CeMo2Si2C", "space_group": "P4/mmm", "property": "optical response and colour of a metal", "method": {"name": "r²SCAN", "program": "dft", "known_error": "In our tests on 21 metals, its reflectance near 633 nm missed the measured one by 4 percentage points in the median, but by 19 to 28 in copper, TiN and AuAl₂, and in an earlier test by 38 in VN."}, "notes": ["The spectrum is that of independent particles, without local fields or spin–orbit coupling. The free electrons' damping isn't calculated, but taken as 0.1 eV. The transitions between bands are smeared by 0.1 eV, and their lifetimes, which would smooth peaks and dips, are left out.", "A reflectance is a flat surface's at normal incidence, and the colour is that of its mirror reflection in daylight. They and ε are means over polarisations. The film is free-standing and has that mean ε, and the sunlight is AM1.5G. The sphere is far smaller than the wavelength, and a value for a range is a mean over photon energy.", "These are the figures of the magnetic order that is given, and can change much with that order. The plasma energy and colour can be far off if the moments are false. Correlation, which makes the electrons of a narrow f band heavier, is left out, so the real plasma energies are probably lower. r²SCAN misplaces the f levels of Ce, so the transitions from or to them are unreliable.", "The lowest plasmon is taken as the first energy at which ε₁ rises through zero with an ε₂ under 2, or under 5 if that zero is sharp. The strongest peak of energy loss can lie far higher. Over 8 eV ε₁ often grazes zero, so the plasmon can be many eV wide, and another zero could have counted. Its energy hasn't been tested against measurement.", "The remaining notes are on the crystal's structure and ground state.", "r²SCAN leaves the 4f electron of trivalent Ce at the Fermi level, which can make an insulator a metal. A partly filled 4f shell has several states in r²SCAN, and a calculation can end in one that is up to 0.1 eV per atom above the lowest.", "r²SCAN can give a metal moments that are too large, or that the real one lacks, and can choose the wrong order."], "structure": {"cell": {"a": 4.218, "c": 5.357}, "sites": [["Ce", "1a", 0, 0, 0], ["Mo", "2e", 0, 0.5, 0.5], ["Si", "2h", 0.5, 0.5, 0.2215], ["C", "1b", 0, 0, 0.5]], "relaxed_in": "r²SCAN", "starting_structure": "a calculated one from the Materials Project"}, "values": {"unscreened_plasma_energy_of_free_electrons_eV": 2.61, "polarisation_of_plasmon_and_onset": "none, as they are those of the mean ε", "lowest_plasmon_eV": 17.36, "interband_onset_eV": null, "reflectance_percent": {"450 nm": 49, "550 nm": 50, "633 nm": 53, "650 nm": 53}, "permittivity_at_633_nm": {"ε1": 2.7, "ε2": 22}, "interband_ε2": {"0.5 eV": 68, "0.75 eV": 47, "1 eV": 36, "1.25 eV": 29, "1.5 eV": 24, "2 eV": 21, "3 eV": 16, "5 eV": 10}, "colour_CIELAB": {"L*": 77, "a*": 1, "b*": 2, "C*": 2}, "sunlight_absorbed_by_an_opaque_piece_percent": 45, "daylight_through_a_10_nm_film_percent": 23, "width_of_hyperbolic_range_eV": 0.0, "absorption_of_a_small_sphere_in_water_um2_per_um3": {"400 to 700 nm": 13, "700 to 1350 nm": 4.8}, "mean_interband_ε2_from_800_to_2500_nm": 39}, "ground_state": {"method": "r²SCAN", "program": "dft", "energy_above_hull_meV_per_atom": 0, "magnetic_order": "antiferromagnetic"}, "notes_on_the_results": {"notes": ["The mean ε₁ first rises through zero at 0.41 eV, but with an ε₂ of 85 that is too damped to count as a plasmon. The lowest zero that is sharp, or has little loss, is the plasmon at 17.36 eV.", "The mean ε₂ of the transitions between bands is already over 1 at 0.3 eV, the lowest energy that is looked at, so no onset is given. A clear window, in which it stays under 1 just above the plasmon, is looked for only where the plasmon lies under 5 eV.", "At 633 nm, by axis, ε is 5.1 + 19i across c and −2.2 + 27i along c. Depending on the polarisation, it reflects 50% across c and 60% along c, a contrast of 10 points.", "The absorption of a small sphere of it in water has no strong, clear peak between 0.5 and 5 eV, but rises to 43 μm² per μm³ by 5 eV. The sphere's plasmon needs ε₁ near −3.5 and a small ε₂.", "From 1.89 eV to 2.49 eV, ε₁ is negative for one polarisation and positive for another, and that is the widest of several such stretches. But to count as hyperbolic it has to be larger in size than ε₂ in both, and no such range is 0.05 eV wide. Within that stretch it comes nearest at 2.12 eV, where ε is 5.4 + 19i across c and −3.8 + 21i along c."]}, "run_times": {"this_property": ["r²SCAN single point with independent-particle optics (12 atoms, 432 k-points, 102 empty bands, spin-polarised): 13 min on 16 vCPUs (AMD EPYC)."]}}